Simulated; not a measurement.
{"formula": "Tm2Co3Ga9", "space_group": "Cmcm", "property": "plasma frequency and Fermi velocity", "method": {"name": "r²SCAN", "program": "Our DFT code and BoltzTraP2 26.3.1", "known_error": "In our tests on 28 metals, its plasma frequencies missed the measured ones by 13% in the median and were mostly too high, most of all in the magnets Fe and FeSn, at 1.7 and 2.6 times the measured."}, "notes": ["BoltzTraP2 interpolated the bands from 596 irreducible k-points. The sums over the Fermi surface are at 300 K, without spin–orbit coupling. The plasma frequency is Drude's, unscreened. All electrons are taken to have one mean free path λ, which isn't calculated. Correlations that make electrons heavier are left out.", "The remaining notes are on the crystal's structure and ground state.", "Tm is calculated as trivalent, with its 4f electrons held in the core, so their moment and levels are left out. Its PAW file is pslibrary's, regenerated with an added f projector that was set by agreement with VASP."], "values": {"plasma_frequency_eV": 2.98, "rms_fermi_velocity_1e5_m_per_s": 3.92, "resistivity_times_mean_free_path_1e-16_ohm_m2": 23.3, "lowest_plasma_frequency_eV": 2.27, "highest_plasma_frequency_eV": 3.35, "resistivity_times_mean_free_path_along_best_axis_1e-16_ohm_m2": 18.9, "resistivity_times_mean_free_path_along_worst_axis_1e-16_ohm_m2": 39.7}, "structure": {"cell": {"a": 12.538, "b": 7.26, "c": 9.29}, "sites": [["Tm", "8g", 0.1649, 0.1672, 0.25], ["Co", "4a", 0, 0, 0], ["Co", "8e", 0.3288, 0, 0], ["Ga", "4c", 0, 0.879, 0.25], ["Ga", "8f", 0, 0.3345, 0.0605], ["Ga", "8g", 0.1071, 0.5577, 0.25], ["Ga", "16h", 0.1666, 0.1673, 0.5711]], "relaxed_in": "r²SCAN", "starting_structure": "a calculated one from the Materials Project"}, "ground_state": {"method": "r²SCAN", "program": "our DFT code", "energy_above_hull_meV_per_atom": 0, "magnetic_order_without_4f_moments": "none"}, "notes_on_the_results": {"notes": ["The plasma frequency is 3.35 eV along a, 3.21 along b and 2.27 along c, with a root mean square of 2.98. On their own k-mesh, these sums have 0.34 states per eV and atom at the Fermi level.", "The resistivity times λ is 18.9 × 10⁻¹⁶ Ω m² along a, 19.7 along b and 39.7 along c, with a harmonic mean of 23.3."]}, "run_times": {"this_property": ["Our DFT code, r²SCAN single point with band energies, 7 runs (28 atoms, 128 k-points): from 25 s (bands at 40 k-points) to 2.7 min (bands at 320 k-points) on 16 vCPUs (AMD EPYC), summing to 9.6 min.", "BoltzTraP2, band interpolation and Boltzmann transport, 4 runs (28 atoms, 7 bands): from 2 s (40 irreducible k-points) to 4 s (596 irreducible k-points) on 4 vCPUs (AMD EPYC), summing to 12 s.", "Together these used 2.6 vCPU-hours."]}}